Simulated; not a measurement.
{"formula": "La3Rh7Pd2", "space_group": "R-3m", "property": "optical response and colour of a metal", "method": {"name": "r²SCAN", "program": "dft", "known_error": "In our tests on 21 metals, its reflectance near 633 nm missed the measured one by 4 percentage points in the median, but by 19 to 28 in copper, TiN and AuAl₂, and in an earlier test by 38 in VN."}, "notes": ["The spectrum is that of independent particles, without local fields or spin–orbit coupling. The free electrons' damping isn't calculated, but taken as 0.1 eV. The transitions between bands are smeared by 0.1 eV, and their lifetimes, which would smooth peaks and dips, are left out.", "A reflectance is a flat surface's at normal incidence, and the colour is that of its mirror reflection in daylight. They and ε are means over polarisations. The film is free-standing and has that mean ε, and the sunlight is AM1.5G. The sphere is far smaller than the wavelength, and a value for a range is a mean over photon energy.", "r²SCAN misplaces the f levels of La, so the transitions from or to them are unreliable.", "The lowest plasmon is taken as the first energy at which ε₁ rises through zero with an ε₂ under 2, or under 5 if that zero is sharp. The strongest peak of energy loss can lie far higher. Over 8 eV ε₁ often grazes zero, so the plasmon can be many eV wide, and another zero could have counted. Its energy hasn't been tested against measurement."], "structure": {"cell": {"a": 5.337, "c": 26.634}, "sites": [["La", "3a", 0, 0, 0], ["La", "6c", 0, 0, 0.1386], ["Rh", "3b", 0, 0, 0.5], ["Rh", "18h", 0.1659, 0.8341, 0.2501], ["Pd", "6c", 0, 0, 0.333]], "relaxed_in": "r²SCAN", "starting_structure": "a calculated one from the Alexandria database"}, "values": {"unscreened_plasma_energy_of_free_electrons_eV": 3.29, "least_unscreened_plasma_energy_over_polarisations_eV": 2.67, "polarisation_of_plasmon_and_onset": "across c", "lowest_plasmon_eV": 10.26, "interband_onset_eV": null, "reflectance_percent": {"450 nm": 56, "550 nm": 60, "633 nm": 63, "650 nm": 64}, "permittivity_at_633_nm": {"ε1": -7.3, "ε2": 26}, "interband_ε2": {"0.5 eV": 92, "0.75 eV": 72, "1 eV": 45, "1.25 eV": 41, "1.5 eV": 38, "2 eV": 25, "3 eV": 18, "5 eV": 8.7}, "plasmonic_quality_−ε1/ε2_at_633_nm": 0.28, "colour_CIELAB": {"L*": 82, "a*": 1, "b*": 4, "C*": 4}, "sunlight_absorbed_by_an_opaque_piece_percent": 36, "daylight_through_a_10_nm_film_percent": 20, "width_of_hyperbolic_range_eV": 0.0, "absorption_of_a_small_sphere_in_water_um2_per_um3": {"400 to 700 nm": 13, "700 to 1350 nm": 3.7}, "mean_interband_ε2_from_800_to_2500_nm": 54}, "ground_state": {"method": "r²SCAN", "program": "dft", "energy_above_hull_meV_per_atom": 13, "magnetic_order": "none"}, "notes_on_the_results": {"notes": ["The free electrons' plasma energy is 3.29 eV (3.6 across c and 2.7 along c). The plasmon is given for light polarised across c, where the crystal conducts best. With the transitions between bands, the lowest plasmon lies at 10.26 eV, where that polarisation's ε₁ rises through zero and ε₂, with the free electrons' part, is 0.94.", "For light polarised across c, the ε₂ of the transitions between bands is already over 1 at 0.3 eV, the lowest energy that is looked at, so no onset is given. A clear window, in which it stays under 1 just above the plasmon, is looked for only where the plasmon lies under 5 eV.", "At 633 nm, depending on the polarisation, it reflects 60% across c and 69% along c, a contrast of 9 points.", "The absorption of a small sphere of it in water has no strong, clear peak between 0.5 and 5 eV, but rises to 62 μm² per μm³ by 5 eV. The sphere's plasmon needs ε₁ near −3.5 and a small ε₂.", "From 0.54 eV to 0.75 eV, ε₁ is negative for one polarisation and positive for another, and that is the widest of several such stretches. But to count as hyperbolic it has to be larger in size than ε₂ in both, and no such range is 0.05 eV wide. Within that stretch it comes nearest at 0.64 eV, where ε is −17 + 81i across c and 11 + 84i along c."]}, "run_times": {"this_property": ["r²SCAN single point with independent-particle optics (12 atoms, 256 k-points, 242 bands, k·p interpolation between the k-points): 2.8 min on 4 vCPUs (AMD EPYC)."]}}